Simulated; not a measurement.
{"formula": "RbNaTa2O6", "space_group": "P4/mmm", "property": "spin–orbit splittings at the band edges", "method": {"name": "r²SCAN with spin–orbit coupling", "program": "dft", "known_error": "In our tests on 11 semiconductors with no atom heavier than tellurium, r²SCAN's split-off energies were typically 5% under the measured ones (in Carrier and Wei, arXiv:cond-mat/0403409), while its gaps are usually too narrow, and its spin splittings have had only one test against measurement (Sakano et al., arXiv:1205.3005)."}, "notes": ["The bands, and so the gap, were made self-consistent with spin–orbit coupling, with no atom moved.", "The crystal has an inversion, which with time reversal keeps every level twofold, so no band's spins are split.", "The remaining notes are on the crystal's structure and ground state.", "The gap in r²SCAN is typically 20 to 30% too narrow, by our tests.", "With spin–orbit coupling a gap in r²SCAN is usually too narrow, so it needn't be nearer the real one than the gap without."], "structure": {"cell": {"a": 3.989, "c": 7.969}, "sites": [["Rb", "1a", 0, 0, 0], ["Na", "1b", 0, 0, 0.5], ["Ta", "2h", 0.5, 0.5, 0.2545], ["O", "1c", 0.5, 0.5, 0], ["O", "1d", 0.5, 0.5, 0.5], ["O", "4i", 0, 0.5, 0.2597]], "relaxed_in": "r²SCAN", "starting_structure": "a calculated one, made by putting other elements into a structure from the Materials Project or the Crystallography Open Database and relaxing it with the learned potential PET-OMat"}, "values": {"r²SCAN_gap_without_the_coupling_eV": 2.65, "r²SCAN_gap_with_the_coupling_eV": 2.5, "valence_top_at": "M", "conduction_bottom_at": "Γ", "valence_spin_splitting_meV": 0, "valence_spin_splitting_coefficient_α_eV_Å": 0, "conduction_spin_splitting_meV": 0, "conduction_spin_splitting_coefficient_α_eV_Å": 0}, "ground_state": {"method": "r²SCAN", "program": "dft", "energy_above_hull_meV_per_atom": 24, "magnetic_order": "none"}, "notes_on_the_results": {"notes": ["Without the coupling, the conduction edge at Γ has three levels within 2.0 meV. With it, the second pair of levels there lies under 1 meV higher than the first, and the third 258 meV higher. The closest fit to one threefold level has a split-off energy of 258 meV, with the reverse of the coupling's sign in p orbitals. That doesn't count as a value, since without the coupling another level lies only 125 meV beyond them, and may be among those pairs.", "Without the coupling, the valence edge isn't a threefold level that lies clear of the other bands, so it gets no split-off energy."]}, "run_times": {"this_property": ["r²SCAN+SOC single point with band energies (10 atoms, 64 k-points, with a search for the band edges over many further k-points): 3 s on 16 vCPUs (AMD EPYC)."]}}